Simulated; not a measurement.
{"formula": "CsAuI3", "space_group": "I4/mmm", "property": "the gap in a hybrid made for molecules, with unscreened exchange at long range", "method": {"name": "a long-range corrected hybrid, starting from the crystal as relaxed in r²SCAN+rVV10", "program": "dft", "settings": {"hybrid": "LC-wPBE"}, "run_in": "LC-ωPBE", "as_run": ["The DFT code calculated the crystal as relaxed in r²SCAN+rVV10, with no atom moved, in LC-ωPBE, which has no exact exchange at short range and 100% at long range, on PBE."], "in_general": "CAM-B3LYP (Yanai et al., 2004) and LC-ωPBE (Vydrov and Scuseria, 2006) lack a crystal's screening. Spin–orbit coupling and zero-point motion are left out. Allowing for those, in our tests CAM-B3LYP's gaps were 1 to 3 eV too wide in semiconductors and main-group oxides, and LC-ωPBE's 4 to 5, reaching 5 and 7 with partly filled d shells. CAM-B3LYP was within about 1 eV in alkali halides and alkaline-earth fluorides. The DFT code gives the levels and the moments. Our own scripts find the band edges, taking levels between the k-mesh's points from a like hybrid of shorter range.", "caveats": ["Spin–orbit coupling, which is left out, may narrow this gap. In our tests on 207 iodides, pooled over methods from PBE and r²SCAN to hybrids and G₀W₀, it took 0.2 eV off the gap in the median, and up to 0.5."]}, "notes": ["The DFT code calculated the crystal as relaxed in r²SCAN+rVV10, with no atom moved, in LC-ωPBE, which has no exact exchange at short range and 100% at long range, on PBE."], "structure": {"cell": {"a": 8.216, "c": 11.992}, "sites": [["Cs", "4d", 0, 0.5, 0.25], ["Au", "2a", 0, 0, 0], ["Au", "2b", 0, 0, 0.5], ["I", "4e", 0, 0, 0.2183], ["I", "8h", 0.2689, 0.2689, 0]], "relaxed_in": "r²SCAN+rVV10", "starting_structure": "a measured one from the Crystallography Open Database"}, "values": {"band_gap_by_LC-ωPBE_in_eV": 4.25}, "notes_on_the_results": {"notes": ["Band gap (LC-ωPBE): 4.25 eV, indirect, from a point near k = (0.41, 0, 0.03) to a point near k = (0.49, 0, 0.01). At their nearest, the two edges' k-points lie 0.06 Å⁻¹ apart. The least direct gap is 4.29 eV, at a point near k = (0.45, 0, 0). Spin–orbit coupling, which is left out, may narrow this gap. In our tests on 207 iodides, pooled over methods from PBE and r²SCAN to hybrids and G₀W₀, it took 0.2 eV off the gap in the median, and up to 0.5. r²SCAN+rVV10's own gap is 0.54 eV, and its least direct gap is 0.56 eV. Here k is in the reciprocal axes of the conventional cell."]}, "run_times": {"this_calculation": ["LC-ωPBE single point (10 atoms, 75 k-points): 97 s on 16 vCPUs (AMD EPYC).", "The DFT code, double-range-separated hybrid single point with band energies (10 atoms, 75 k-points, bands at 6 k-points): 2.6 min on 16 vCPUs (AMD EPYC).", "Together these used 67 vCPU-minutes."]}}